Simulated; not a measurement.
{"property": "migration barrier of a dopant or an impurity", "host": "GeO2", "host_structure": "α-quartz", "guest": "Cl", "defect": "interstitial Cl", "charge": -1, "unpaired_electrons": 0, "choice_of_charge": "A rough first look in r²SCAN tried the charges +1 and −1. This one was taken as the lowest of those over part of the gap. It needn't be the stable one at a given Fermi level.", "definition": "The highest point of the lowest path that was found on which the guest can travel without end in at least one direction, counted from the defect's lowest form (a form is a relaxed local minimum), at a fixed charge and spin. As for diffusion in equilibrium, the path needn't pass through that form, though a guest that starts there has to get out of it first. The guest may take a host atom's site while that atom stays beside it (within 3.3 Å for the lowest form, unless the path has a lower one, and about 4.7 Å on the way, or 0.3 Å more in the larger cell). It leaves out the energy to form the defect, and any trapping at others.", "method": "Plane-wave PAW DFT in our DFT code, on the host's r²SCAN lattice, with the supercell fixed and all atoms free. Forms were relaxed from many starts and joined by climbing-image elastic bands, in r²SCAN at 420 eV, in 72 sites with one mean-value k-point. The search then went on from its low forms and hops in 243 sites with the Γ point. In all it took 109 relaxations and 76 bands in r²SCAN. r²SCAN's barrier is from single points on the deciding structures, at 520 eV with one mean-value k-point. HSE06's adds to each of those the change from r²SCAN to HSE06 in the 72-site cell, where both relaxed the forms and the bands. HSE06 had no search of its own. The barrier has no spin polarisation. Single points at 420 eV, with the searches' k-points, then tested the lowest form and the highest saddle against r²SCAN's triplet and, if that lay under 2.5 eV above, against a start with opposite spins. Warnings about magnetism can come from those. A charged cell has a uniform background, and no correction, which would nearly cancel in a barrier. There is no zero-point, thermal, spin–orbit or added dispersion term.", "known_errors": "Against measured barriers of interstitials, r²SCAN missed 13 in covalent semiconductors, mostly silicon, by 0.11 eV on average (at worst 0.75 too low); 5 of H, Li and He in TiO₂, SnO₂ and In₂O₃ by 0.42 eV on average (at worst 1.15 too low); and 10 loosely measured ones, most in nitrides, by 0.43 eV on average (at worst 1.15 too low). HSE06 did about as well. None was of a halogen or in HfO₂, ZrO₂ or Al₂O₃, and a measured barrier can include trapping or be along a harder direction. The search can miss a lower form or path. A second one, with other random starts and twice the effort, moved 3 of 97 barriers by over 0.1 eV. VASP, on the same structures, came within 0.02 eV of 18 r²SCAN barriers of closed-shell defects in hosts with a gap, on average, and 0.11 at worst.", "migration_barrier_eV": {"r2SCAN": 0.15, "HSE06": 0.15}, "r2SCAN_barrier_is_for_travel": "along [0 0 1]", "directions": {"about": "These are r²SCAN's as relaxed, and those by extent count from form A. Directions and planes are in the conventional cell, and stand for their equivalents, which together may span more dimensions than one path does. All but the lowest had a lighter search, and so are upper bounds.", "r2SCAN_barriers_by_extent_of_travel_eV": {"along [0 0 1]": 0.15, "in all three dimensions": 0.59}}, "path": {"about": "Structures and energies here are r²SCAN's as relaxed, before the final single points, and energies count from form A. A letter stands for all of a form's copies by symmetry, and a hop may be taken either way. Up to five of the lowest forms are listed, with those on the path. Other atoms than those named may lie well off their sites.", "forms": {"A": {"r2SCAN_energy_eV": 0.0, "is": "Cl between the sites, with a displaced O atom 2.7 Å from it. Nearest to the guest are 1 Ge at 2.27 Å, 3 O at 2.70 to 2.81 Å and 1 Ge at 2.72 Å."}, "B": {"r2SCAN_energy_eV": 0.05, "is": "Cl between the sites. Nearest to the guest are 1 Ge at 2.30 Å, 3 O at 2.60 to 2.72 Å and 1 Ge at 2.75 Å."}, "C": {"r2SCAN_energy_eV": 1.5, "is": "Cl between the sites, with a displaced O atom 2.8 Å from it. Nearest to the guest are 1 Ge at 2.13 Å and 1 O at 2.64 Å."}, "D": {"r2SCAN_energy_eV": 4.37, "is": "Cl between the sites. Nearest to the guest are 2 O at 1.88 to 1.91 Å."}}, "hops": [{"hop": 1, "between": ["A", "B"], "largest_moves": "O by 1.0 Å and Cl by 0.8 Å", "r2SCAN_energies_along_it_eV": [0.0, 0.09, 0.15, 0.09, 0.05], "is_the_highest": true}, {"hop": 2, "between": ["B", "B"], "largest_moves": "Cl by 0.9 Å", "r2SCAN_energies_along_it_eV": [0.05, 0.11, 0.13, 0.11, 0.05]}, {"hop": 3, "between": ["A", "A"], "largest_moves": "Cl by 1.9 Å, O by 1.3 Å and O by 1.3 Å", "r2SCAN_energies_along_it_eV": [0.0, 0.04, 0.11, 0.13, 0.13, 0.08, 0.03, 0.0]}], "a_sequence_of_hops_that_repeats": [1, 2, 1, 3], "at_the_highest_saddle": "Nearest to the guest are 1 Ge at 2.39 Å, 6 O at 2.67 to 2.94 Å and 2 Ge at 2.81 to 2.93 Å."}, "r2SCAN_as_relaxed_by_sites_in_the_supercell_eV": {"72": 0.09, "243": 0.15, "72, for the larger cell's form and saddle": 0.07}, "structures": {"about": "The cells are the host's r²SCAN ones. The atoms are those within 4.5 Å of the guest, in Å from it, as r²SCAN relaxed them. The saddle needn't lie beside the lowest form.", "space_group": "P3_121 (152)", "conventional_cell_ang": [[4.986, 0.0, 0.0], [-2.493, 4.318, 0.0], [0.0, 0.0, 5.677]], "supercell_ang": [[-7.48, 12.955, 0.0], [-7.48, -12.955, 0.0], [0.0, 8.637, 17.032]], "lowest_form": ["Cl 0.00 0.00 0.00", "Ge 2.13 0.71 -0.31", "O 2.50 -0.88 0.49", "Ge 1.42 -1.71 1.56", "O 1.35 2.25 -0.88", "O -2.25 1.37 0.99", "O -2.14 0.43 -1.93", "Ge -1.37 -1.08 -2.37", "O -1.55 -2.26 -1.09", "O 0.42 -0.93 2.80", "O 0.28 -0.86 -2.90", "Ge -3.04 0.88 -0.49", "O 0.28 2.52 1.98", "O 0.58 -3.09 0.89", "O -2.15 -1.74 1.89", "Ge -1.35 2.80 1.43", "Ge -0.41 -3.44 -0.51", "O 3.01 0.39 -1.83", "O 3.10 1.42 0.98", "Ge -1.24 -1.11 3.25", "O -1.39 3.80 0.00", "O -4.02 -0.48 0.02", "Ge 1.32 3.18 -2.32", "O -1.85 0.44 3.79", "O 0.60 -3.85 -1.88", "Ge -3.81 -1.52 1.40", "O 2.71 -2.37 2.58", "O 0.39 2.49 -3.66", "O 3.50 -2.45 -1.33"], "highest_saddle": ["Cl 0.00 0.00 0.00", "Ge -2.00 -0.60 1.17", "O -1.92 -1.85 -0.08", "O 2.43 1.00 0.80", "Ge -0.51 -2.67 -0.69", "O 1.43 1.26 -2.15", "O -1.09 -0.19 2.66", "O 1.14 -2.39 -1.23", "Ge -0.27 1.38 -2.58", "O -1.25 2.25 -1.42", "Ge 2.24 1.86 -0.71", "O -0.50 2.49 1.76", "O -2.96 0.77 0.62", "O -0.92 -0.18 -3.06", "O 2.06 -1.82 1.73", "Ge -0.36 1.33 3.06", "Ge 3.13 -0.54 1.21", "Ge -2.81 1.80 -0.77", "O 1.52 3.37 -0.22", "O -0.39 -3.72 0.71", "O 1.31 1.08 3.55", "Ge 0.56 3.75 1.19", "O 3.98 -1.00 -0.24", "O -3.25 -1.55 2.06", "O -1.23 -3.39 -2.14", "O -3.67 1.09 -2.13", "Ge 2.04 -3.00 -2.59"]}, "warnings_in_any_run_including_those_set_aside": {"cutoff_below_recommended": "The cutoff of 420 eV is below the recommended 500 eV.", "neb_end_point": "The last end point is at least 0.007 eV higher than another geometry on the same side of the energy maximum, so the barrier from this end point is underestimated.", "lost_moment": "An atom or the cell lost its initial magnetic moment."}, "run_times": ["a first look at one charge, with several r²SCAN relaxations side by side, in our DFT code (73 atoms): 166 s on 16 vCPUs (AMD EPYC).", "a stretch of the search, which is many r²SCAN relaxations and elastic bands, in our DFT code, 3 runs (73 to 244 atoms): 385 to 6,296 s each on 16 vCPUs (AMD EPYC).", "r²SCAN single point, in our DFT code, 2 runs (73 atoms): 12 to 14 s each on 16 vCPUs (AMD EPYC).", "r²SCAN single point, at the higher cutoff and on the finer mesh, in our DFT code, 7 runs (244 atoms): 67 to 76 s each on 16 vCPUs (AMD EPYC).", "relaxations in r²SCAN and then in HSE06, in our DFT code, 2 runs (73 atoms): 67 to 73 s each on 16 vCPUs (AMD EPYC).", "elastic bands in r²SCAN and then in HSE06, with their ends' relaxations, in our DFT code, 5 runs (73 atoms): 233 to 364 s each on 16 vCPUs (AMD EPYC).", "HSE06 single point, in our DFT code (73 atoms): 36 s on 16 vCPUs (AMD EPYC).", "r²SCAN single points that test a closed shell against spin-polarised states, in our DFT code, 3 runs (73 to 244 atoms): 43 to 177 s each on 16 vCPUs (AMD EPYC)."]}